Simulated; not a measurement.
{"formula": "Ti2Fe3Zn", "space_group": "P6_3/mmc", "property": "magnetic ground state among collinear orders", "method": {"name": "r²SCAN", "program": "dft", "known_error": "On metals of V to Ni other than oxides and halides in our tests, it told rightly whether a magnet has a net moment or is an antiferromagnet in 82 of 96, made strong magnets' net moments 14% too large on average, and gave moments to 13 of 22 that have no magnetic order. Its competing phases and elements may have used any of our builds. Put on one zero, their energies agreed within 0.13 meV per atom in nine of ten, but about one magnetic run in fifty ended in another state."}, "notes": ["The moments are spins alone, and a site's is that within a sphere whose radius is about 0.4 of its atom's shortest bond.", "Moments that are too large can reverse the polarisation's sign, as they do in iron.", "r²SCAN puts the magnetic metals Cr, Fe and Co too low in energy beside many of their compounds, so one that has been made can seem unstable, most of all where that element is among its competing phases.", "In our tests r²SCAN made most magnetic metals' net moments too large, a few by over half. A weak moment can be several times too large, and even a large one may not be real."], "caution": "Some of these results are doubtful; see the notes after them.", "structure": {"cell": {"a": 4.812, "c": 8.029}, "sites": [["Ti", "4f", "1/3", "2/3", 0.0661], ["Fe", "6h", 0.8289, 0.6578, 0.25], ["Zn", "2a", 0, 0, 0]], "relaxed_in": "r²SCAN", "starting_structure": "a calculated one from the Open Quantum Materials Database"}, "values": {"magnetic_order": "ferrimagnetic", "kind_of_order_is_decided_in_this_method": true, "net_moment_μB_per_formula_unit": 3.39, "magnetisation_T": 0.49, "site_moments_μB": {"Ti": -1.13, "Fe": 2.26, "Zn": -0.06}, "spin_polarisation_at_fermi_level_percent": -21, "list_of_orders": [{"order": "the ground state's order (spins opposed in none of the Fe–Fe pairs at 2.34 Å, none at 2.47 Å, all of the Fe–Ti pairs at 2.82 Å and all at 2.88 Å)", "energy_meV_per_magnetic_atom": 0}, {"order": "spins opposed in none of the Fe–Fe pairs at 2.34 Å, none at 2.47 Å, all of the Fe–Ti pairs at 2.82 Å and none at 2.88 Å (0.6 μB on Ti)", "energy_meV_per_magnetic_atom": 51}, {"order": "spins opposed in 1/3 of the Fe–Fe pairs at 2.34 Å, 1/3 at 2.47 Å, 5/6 of the Fe–Ti pairs at 2.82 Å and 5/6 at 2.88 Å", "energy_meV_per_magnetic_atom": 153}]}, "ground_state": {"method": "r²SCAN", "program": "dft", "energy_above_hull_meV_per_atom": 67}, "notes_on_the_results": {"notes": ["By their coarse meshes of k-points, the list's energies can be several meV off.", "The polarisation is averaged over about 0.1 eV, and is negative since it favours the minority spin.", "This is the lowest state found from 69 collinear starts. The list's distances and energies, per Fe, are from rougher runs with fewer k-points, on the structure relaxed from parallel spins. Some spins of a parallel start turned over by themselves, so there is no relaxed parallel state to compare with. The list leaves out further states, from +167 up."]}}